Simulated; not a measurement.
{"formula": "CuAl2O4", "space_group": "Cm", "property": "electric field gradients and quadrupole couplings", "method": {"name": "r²SCAN+U (U = 3 eV on Cu)", "program": "dft", "known_error": "In our tests on 74 crystals, none a known magnet or with a U, 83 quadrupole couplings lay typically 10% from the measured ones, but small ones can be far off, and in four salts with nearly degenerate d orbitals Fe's Mössbauer splittings were mostly 1.6 to 3 times too large."}, "notes": ["The gradients are for atoms at rest. Vzz is the tensor's principal value of largest size. A coupling is the size of eQVzz/h, for the isotope's tabulated quadrupole moment Q (Stone, IAEA, INDC(NDS)-0833, 2021). A site's number counts its element's sites in the structure's order.", "The remaining notes are on the crystal's structure and ground state.", "In our tests on ten oxides and oxychlorides of divalent Cu, the gap in r²SCAN with a U missed measured ones by 0.4 eV on average, and was from 1.0 too narrow to 0.4 too wide.", "r²SCAN+U can choose the wrong magnetic order, or give one to a crystal that really has none.", "With a U, an order of the d orbitals can distort a crystal far more than it really does."], "caution": "Some of these results are doubtful; see the notes after them.", "values": {"sites": {"Cu1": {"Vzz_1e21_V_per_m2": -22.2, "asymmetry": 0.06, "Vzz_axis": "towards a neighbouring O", "isotope": "63Cu", "quadrupole_coupling_size_MHz": 118, "highest_NQR_line_MHz": 59.1}, "Cu2": {"Vzz_1e21_V_per_m2": -25.8, "asymmetry": 0.42, "Vzz_axis": "at 64° to its shortest bond (to O)", "isotope": "63Cu", "quadrupole_coupling_size_MHz": 137, "highest_NQR_line_MHz": 70.6}, "Cu3": {"Vzz_1e21_V_per_m2": 24.8, "asymmetry": 0.66, "Vzz_axis": "towards a neighbouring O", "isotope": "63Cu", "quadrupole_coupling_size_MHz": 132, "highest_NQR_line_MHz": 70.5}, "Cu4": {"Vzz_1e21_V_per_m2": 23.7, "asymmetry": 0.68, "Vzz_axis": "at 13° to its shortest bond (to O)", "isotope": "63Cu", "quadrupole_coupling_size_MHz": 126, "highest_NQR_line_MHz": 67.8}, "Cu5": {"Vzz_1e21_V_per_m2": -24.7, "asymmetry": 0.62, "Vzz_axis": "at 70° to its shortest bond (to O)", "isotope": "63Cu", "quadrupole_coupling_size_MHz": 131, "highest_NQR_line_MHz": 69.8}, "Cu6": {"Vzz_1e21_V_per_m2": -22.2, "asymmetry": 0.09, "Vzz_axis": "towards a neighbouring O", "isotope": "63Cu", "quadrupole_coupling_size_MHz": 118, "highest_NQR_line_MHz": 59.1}, "Al1": {"Vzz_1e21_V_per_m2": -1.3, "asymmetry": 0.24, "isotope": "27Al", "quadrupole_coupling_size_MHz": 4.6, "highest_NQR_line_MHz": 1.37}, "Al2": {"Vzz_1e21_V_per_m2": -0.97, "asymmetry": 0.66, "isotope": "27Al", "quadrupole_coupling_size_MHz": 3.43, "highest_NQR_line_MHz": 0.959}, "Al3": {"Vzz_1e21_V_per_m2": -0.73, "asymmetry": 0.25, "isotope": "27Al", "quadrupole_coupling_size_MHz": 2.58, "highest_NQR_line_MHz": 0.763}, "Al4": {"Vzz_1e21_V_per_m2": 2.11, "asymmetry": 0.45, "isotope": "27Al", "quadrupole_coupling_size_MHz": 7.49, "highest_NQR_line_MHz": 2.16}, "Al5": {"Vzz_1e21_V_per_m2": -0.6, "asymmetry": 0.87, "isotope": "27Al", "quadrupole_coupling_size_MHz": 2.12, "highest_NQR_line_MHz": 0.571}, "Al6": {"Vzz_1e21_V_per_m2": 0.96, "asymmetry": 0.1, "isotope": "27Al", "quadrupole_coupling_size_MHz": 3.4, "highest_NQR_line_MHz": 1.02}, "Al7": {"Vzz_1e21_V_per_m2": 1.19, "asymmetry": 0.75, "isotope": "27Al", "quadrupole_coupling_size_MHz": 4.21, "highest_NQR_line_MHz": 1.16}, "Al8": {"Vzz_1e21_V_per_m2": 1.86, "asymmetry": 0.26, "isotope": "27Al", "quadrupole_coupling_size_MHz": 6.59, "highest_NQR_line_MHz": 1.95}, "Al9": {"Vzz_1e21_V_per_m2": -0.93, "asymmetry": 0.53, "isotope": "27Al", "quadrupole_coupling_size_MHz": 3.31, "highest_NQR_line_MHz": 0.946}, "O1": {"Vzz_1e21_V_per_m2": 1.55, "asymmetry": 0.29, "isotope": "17O", "quadrupole_coupling_size_MHz": 0.96, "highest_NQR_line_MHz": 0.283}, "O2": {"Vzz_1e21_V_per_m2": 5.43, "asymmetry": 0.6, "isotope": "17O", "quadrupole_coupling_size_MHz": 3.36, "highest_NQR_line_MHz": 0.95}, "O3": {"Vzz_1e21_V_per_m2": 3.18, "asymmetry": 0.24, "isotope": "17O", "quadrupole_coupling_size_MHz": 1.97, "highest_NQR_line_MHz": 0.584}, "O4": {"Vzz_1e21_V_per_m2": 1.5, "asymmetry": 0.62, "isotope": "17O", "quadrupole_coupling_size_MHz": 0.928, "highest_NQR_line_MHz": 0.262}, "O5": {"Vzz_1e21_V_per_m2": 4.03, "asymmetry": 0.26, "isotope": "17O", "quadrupole_coupling_size_MHz": 2.49, "highest_NQR_line_MHz": 0.738}, "O6": {"Vzz_1e21_V_per_m2": 1.97, "asymmetry": 0.39, "isotope": "17O", "quadrupole_coupling_size_MHz": 1.22, "highest_NQR_line_MHz": 0.356}, "O7": {"Vzz_1e21_V_per_m2": -4.25, "asymmetry": 0.86, "isotope": "17O", "quadrupole_coupling_size_MHz": 2.63, "highest_NQR_line_MHz": 0.711}, "O8": {"Vzz_1e21_V_per_m2": 4.1, "asymmetry": 0.19, "isotope": "17O", "quadrupole_coupling_size_MHz": 2.54, "highest_NQR_line_MHz": 0.755}, "O9": {"Vzz_1e21_V_per_m2": 3.34, "asymmetry": 0.09, "isotope": "17O", "quadrupole_coupling_size_MHz": 2.07, "highest_NQR_line_MHz": 0.619}, "O10": {"Vzz_1e21_V_per_m2": -3.62, "asymmetry": 0.76, "isotope": "17O", "quadrupole_coupling_size_MHz": 2.24, "highest_NQR_line_MHz": 0.617}, "O11": {"Vzz_1e21_V_per_m2": 5.39, "asymmetry": 0.66, "isotope": "17O", "quadrupole_coupling_size_MHz": 3.33, "highest_NQR_line_MHz": 0.932}, "O12": {"Vzz_1e21_V_per_m2": 1.84, "asymmetry": 0.15, "isotope": "17O", "quadrupole_coupling_size_MHz": 1.14, "highest_NQR_line_MHz": 0.34}, "O13": {"Vzz_1e21_V_per_m2": 3.02, "asymmetry": 0.11, "isotope": "17O", "quadrupole_coupling_size_MHz": 1.87, "highest_NQR_line_MHz": 0.56}, "O14": {"Vzz_1e21_V_per_m2": 2.61, "asymmetry": 0.52, "isotope": "17O", "quadrupole_coupling_size_MHz": 1.61, "highest_NQR_line_MHz": 0.462}, "O15": {"Vzz_1e21_V_per_m2": 3.6, "asymmetry": 0.12, "isotope": "17O", "quadrupole_coupling_size_MHz": 2.23, "highest_NQR_line_MHz": 0.666}, "O16": {"Vzz_1e21_V_per_m2": 2.24, "asymmetry": 0.69, "isotope": "17O", "quadrupole_coupling_size_MHz": 1.38, "highest_NQR_line_MHz": 0.385}, "O17": {"Vzz_1e21_V_per_m2": 3.65, "asymmetry": 0.62, "isotope": "17O", "quadrupole_coupling_size_MHz": 2.26, "highest_NQR_line_MHz": 0.636}, "O18": {"Vzz_1e21_V_per_m2": 2.61, "asymmetry": 0.58, "isotope": "17O", "quadrupole_coupling_size_MHz": 1.61, "highest_NQR_line_MHz": 0.458}}}, "structure": {"cell": {"a": 9.78, "b": 5.745, "c": 14.055, "beta": 90.67}, "sites": [["Cu", "2a", 0, 0, 0], ["Cu", "2a", 0.0045, 0, 0.6194], ["Cu", "2a", 0.0113, 0, 0.3774], ["Cu", "2a", 0.3317, 0, 0.0408], ["Cu", "2a", 0.6608, 0, 0.7051], ["Cu", "2a", 0.6769, 0, 0.3363], ["Al", "2a", 0.1616, 0, 0.8288], ["Al", "2a", 0.3365, 0, 0.666], ["Al", "2a", 0.338, 0, 0.2864], ["Al", "2a", 0.5163, 0, 0.5012], ["Al", "2a", 0.66, 0, 0.9554], ["Al", "2a", 0.8398, 0, 0.1654], ["Al", "4b", 0.0847, 0.2468, 0.1664], ["Al", "4b", 0.2645, 0.2522, 0.5001], ["Al", "4b", 0.4077, 0.2505, 0.8317], ["O", "2a", 0.006, 0, 0.2373], ["O", "2a", 0.1653, 0, 0.1011], ["O", "2a", 0.1958, 0, 0.5724], ["O", "2a", 0.3277, 0, 0.9001], ["O", "2a", 0.3453, 0, 0.4178], ["O", "2a", 0.4789, 0, 0.7584], ["O", "2a", 0.5041, 0, 0.2347], ["O", "2a", 0.668, 0, 0.0884], ["O", "2a", 0.6861, 0, 0.5719], ["O", "2a", 0.8229, 0, 0.9012], ["O", "2a", 0.8454, 0, 0.4375], ["O", "2a", 0.9914, 0, 0.766], ["O", "4b", 0.0751, 0.2419, 0.9091], ["O", "4b", 0.104, 0.2769, 0.4277], ["O", "4b", 0.2515, 0.2642, 0.2433], ["O", "4b", 0.2528, 0.2156, 0.7491], ["O", "4b", 0.422, 0.2107, 0.5805], ["O", "4b", 0.4262, 0.2773, 0.0906]], "relaxed_in": "r²SCAN+U (U = 3 eV on Cu)", "starting_structure": "a calculated one from the Alexandria database"}, "ground_state": {"method": "r²SCAN+U", "program": "dft", "energy_above_hull_meV_per_atom": 60, "magnetic_order": "antiferromagnetic"}, "notes_on_the_results": {"notes": ["By Löwdin's projections, Cu2's d orbitals hold 9.20 electrons, and dxy + dx²−y² − (dxz + dyz)/2 − dz² is −0.72, with z along the axis of Vzz; Cu3's d orbitals hold 9.24 electrons, and dxy + dx²−y² − (dxz + dyz)/2 − dz² is +0.65, with z along the axis of Vzz; Cu5's d orbitals hold 9.21 electrons, and dxy + dx²−y² − (dxz + dyz)/2 − dz² is −0.69, with z along the axis of Vzz. These counts move charge from anions to cations, so they compare only between sites with like neighbours, and to about 0.03 electron. A positive imbalance makes Vzz more positive, but uneven p orbitals, which aren't counted, often outweigh it.", "The gradients are those of the magnetic state, whose order, uneven filling of the orbitals or slight distortion can give a site a gradient or an asymmetry that the structure's symmetry forbids. Where it makes a site's atoms differ, the largest is given. Vzz runs from +1.14 to +1.19 at Al7, from +1.78 to +1.86 at Al8, from +2.04 to +2.61 at O14, from +3.17 to +3.65 at O17 and from +1.98 to +2.61 at O18. An NQR line leaves out the hyperfine field of that order, which would split it.", "Where the asymmetry is near 1, Vzz's sign and axis say little.", "The remaining notes are on the crystal's structure and ground state.", "The crystal's relaxation began in space group P3m1 with 42 atoms in the primitive cell, and didn't keep that symmetry.", "Another structure of this formula, one from the Materials Project in space group I4_1/amd, lies 18 meV per atom below the crystal.", "The electrons with a U may settle in several states, and this is the lowest that a search found in this cell."]}, "run_times": {"this_property": ["r²SCAN+U single point with electric field gradients (84 atoms, 72 k-points, spin-polarised): 22 min on 16 vCPUs (AMD EPYC).", "r²SCAN+U single point (84 atoms, 72 k-points, spin-polarised): 14 min on 32 vCPUs (AMD EPYC).", "Together these used 13 vCPU-hours."]}}